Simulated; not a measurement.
{"formula": "CaBrCl", "space_group": "P2_1/m", "property": "effective masses", "method": {"name": "r²SCAN+rVV10 without spin–orbit coupling or phonons, as the bare bands' conductivity masses, averaged over each edge's carriers at 300 K", "program": "The DFT code and BoltzTraP2 26.3.1", "known_error": "In our tests against HSE06 with spin–orbit coupling, r²SCAN's mean masses were 8% off for the electrons of 12 semiconductors and 13% off for the holes of nine, which were mostly too light."}, "notes": ["The layers lie in the bc plane.", "A carrier's mass is the harmonic mean over directions.", "The distance to the next band is the least at one k-point, among the states within 0.1 eV of the edge.", "Coordinates of k are in the reciprocal axes of the conventional cell.", "The remaining notes are on the crystal's structure and ground state.", "The gap of a halide in r²SCAN+rVV10 is typically 25 to 35% too narrow, by our tests."], "values": {"electron_mass_mₑ": 0.91, "electron_masses_by_direction_mₑ": {"at 17° from c": 0.75, "along b": 0.87, "at 17° from the normal to the bc plane": 1.2}, "electron_mass_within_layers_mₑ": 0.82, "electron_density_of_states_mass_mₑ": 1.7, "effective_density_of_conduction_states_at_300_K_per_cm3": 5.8e+19, "conduction_bottom_at": "zone-boundary point k = (0.5, 0.5, −0.5)", "distance_to_the_next_conduction_band_eV": 0.0, "hole_mass_mₑ": 1.4, "hole_masses_by_direction_mₑ": {"at 6° from a": 0.64, "along b": 2.1, "at 6° from the normal to the ab plane": 6.7}, "hole_mass_within_layers_mₑ": 2.6, "hole_density_of_states_mass_mₑ": 1.9, "effective_density_of_valence_states_at_300_K_per_cm3": 6.3e+19, "valence_top_at": "Γ", "distance_to_the_next_valence_band_eV": 0.3}, "structure": {"cell": {"a": 6.543, "b": 4.161, "c": 7.212, "beta": 112.73}, "sites": [["Ca", "2e", 0.0023, 0.25, 0.2569], ["Br", "2e", 0.258, 0.25, 0.0084], ["Cl", "2e", 0.7708, 0.25, 0.5041]], "relaxed_in": "r²SCAN+rVV10", "starting_structure": "a calculated one from the Alexandria database"}, "ground_state": {"method": "r²SCAN+rVV10", "program": "dft", "energy_above_hull_meV_per_atom": 18, "magnetic_order": "none"}, "notes_on_the_results": {"notes": ["Two bands meet at the conduction bottom, to within 5 meV."]}, "run_times": {"this_property": ["r²SCAN+rVV10 single point with band energies, 2 runs (6 atoms, 48 k-points): 8 s (bands at 1 k-point) and 13 s (bands at 84 k-points) on 4 vCPUs (Intel Xeon).", "r²SCAN+rVV10 single point with band energies, 4 runs (6 atoms, 48 k-points): from 10 s (bands at 320 k-points) to 14 s (bands at 287 k-points) on 16 vCPUs (Intel Xeon), summing to 47 s.", "BoltzTraP2, band interpolation and Boltzmann transport (6 atoms, 4 bands, 593 irreducible k-points): 5 s on 4 vCPUs (AMD EPYC).", "Together these used 14 vCPU-minutes."]}}